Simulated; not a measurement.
{"formula": "Cu2Al2SeS3", "space_group": "C2", "property": "quasiparticle band gap", "method": {"name": "G₀W₀ from r²SCAN with the DFT code's correction for the incomplete basis, without phonons or spin–orbit coupling, but for the values that name the coupling", "program": "The DFT code, with the basis correction from", "known_error": "In our tests on 40 compounds of Cu, G₀W₀ from r²SCAN with the basis correction and the self-energy's diagonal alone missed 26 measured band gaps by 0.3 eV on average (by 14% in the median) and by 0.8 at worst, and was too wide in 6 and too narrow in 20. It lay from 0.19 eV below to 0.78 eV above the 14 measured optical gaps, which excitons can lower, and differed from them by 7% in the median. Spin–orbit coupling was included in those tests."}, "notes": ["For the gap with spin–orbit coupling, each band edge is moved as the coupling moves it in r²SCAN.", "Excitons absorb light below this gap: by some tens of meV in a covalent semiconductor, by up to several tenths of an eV in an oxide, and by 1 to 4 eV where molecular ions or separate groups, such as NO₂⁻ or VO₄³⁻, hold them."], "values": {"band_gap_eV": 3.03, "gap_type": "direct", "valence_top_at": "Γ", "conduction_bottom_at": "Γ", "least_direct_gap_eV": 3.03, "numerical_error_eV": 0.25, "quasiparticle_weight_at_valence_top": 0.72, "quasiparticle_weight_at_conduction_bottom": 0.8, "gap_between_the_same_states_in_r²SCAN_eV": 2.02, "gap_between_the_same_states_with_bare_exchange_eV": 11.5, "band_gap_with_spin_orbit_eV": 3.02, "least_direct_gap_with_spin_orbit_eV": 3.02}, "structure": {"cell": {"a": 11.871, "b": 5.365, "c": 5.369, "beta": 116.57}, "sites": [["Cu", "4c", 0.1321, 0, 0.8676], ["Al", "4c", 0.1274, 0.5205, 0.3839], ["Se", "2a", 0, 0.2625, 0], ["S", "2b", 0, 0.7578, 0.5], ["S", "4c", 0.2501, 0.2652, 0.7413]], "relaxed_in": "r²SCAN", "starting_structure": "a calculated one from the Open Quantum Materials Database"}, "ground_state": {"method": "r²SCAN", "program": "dft", "energy_above_hull_meV_per_atom": 5, "band_gap_eV": 2.02, "magnetic_order": "none"}, "notes_on_the_results": {"notes": ["On 48 k-points, with the screening and the empty bands cut off at 100 eV, G₀W₀'s gap is an unconverged 2.49 eV between the final edge states. Extrapolating the mesh, from 16 and 48 points, changes that by +0.03 eV. The DFT code's own correction for the incomplete basis, taken from two further runs on that finer mesh, one without it and one with it and with the program's own choice of bands and screening cutoff, changes it by +0.50 eV. The numerical error is about ±0.25 eV, mostly from the basis. The basis's share of that error isn't measured for this crystal, but is taken as 40% of the correction, and at least 0.25 eV.", "The compact d levels of Cu converge very slowly with the basis in GW, so where they form a band edge, the gap rests on the DFT code's correction for that basis, and may be off by a few tenths of an eV.", "Spin–orbit coupling changes r²SCAN's gap by under 0.02 eV.", "As is usual, this G₀W₀ takes only the self-energy's diagonal, and linearises the quasiparticle equation. The weights Z are from the runs without the basis correction.", "The DFT code gives the quasiparticle levels and their correction for the basis, and our own scripts extrapolate them in k-points and interpolate them onto a denser mesh of k-points."]}, "run_times": {"this_property": ["G₀W₀@r²SCAN quasiparticle energies with their ground state (8 atoms, 16 k-points, 386 bands, 100 eV screening cutoff): 22 s on 4 vCPUs (AMD EPYC).", "G₀W₀@r²SCAN quasiparticle energies with their ground state (8 atoms, 48 k-points, 386 bands, 100 eV screening cutoff): 31 s on 16 vCPUs (AMD EPYC).", "r²SCAN single point with band energies (8 atoms, 60 k-points, bands at 15 k-points): 6 s on 4 vCPUs (Intel Xeon 6975P-C).", "G₀W₀@r²SCAN quasiparticle energies without the basis correction, with their ground state (8 atoms, 48 k-points, 386 bands, 100 eV screening cutoff): 84 s on 4 vCPUs (Intel Xeon).", "G₀W₀@r²SCAN quasiparticle energies with the basis correction, with their ground state (8 atoms, 48 k-points, 250 bands, 100 eV screening cutoff): 89 s on 4 vCPUs (Intel Xeon).", "r²SCAN+SOC single point with band energies (8 atoms, 60 k-points, with a search for the band edges over many further k-points): 3 s on one H100 GPU.", "Together these used 22 vCPU-minutes and 3 s of an H100."]}}